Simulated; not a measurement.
{"formula": "Co2B", "space_group": "I4/mcm", "property": "Raman spectrum", "method": {"name": "harmonic modes at Γ, from force constants by displacements in r²SCAN", "program": "The DFT code, with our own scripts for the modes and their symmetries", "known_error": "In our tests on 8 metals, half of 23 measured Raman lines were met within 2.1%, but three were 13 to 15% off."}, "notes": ["The lines' areas aren't calculated.", "Scattering by magnons is left out.", "The k-points can move a metal's low modes far: in our tests a denser mesh raised one by half in one metal, and made a large imaginary one real in another.", "The remaining notes are on the crystal's structure and ground state.", "r²SCAN puts the magnetic metals Cr, Fe and Co too low in energy beside many of their compounds, so one that has been made can seem unstable, most of all where that element is among its competing phases.", "r²SCAN can give a metal moments that are too large, or that the real one lacks, and can choose the wrong order."], "caution": "Some of these results are doubtful; see the notes after them.", "structure": {"cell": {"a": 4.925, "c": 4.256}, "sites": [["Co", "8h", 0.1688, 0.6688, 0], ["B", "4a", 0, 0, 0.25]], "relaxed_in": "r²SCAN", "starting_structure": "a measured one from the Crystallography Open Database"}, "values": {"lines_allowed_by_symmetry": 5, "strongest_line_cm-1": null, "strongest_line_percent_of_area": null, "strongest_line_efficiency_1e-9_per_cm_per_sr": null, "total_efficiency_1e-9_per_cm_per_sr": null, "lines": [{"frequency_cm-1": 210, "symmetry": "B1g", "kinetic_energy_and_motion": "Co 100%"}, {"frequency_cm-1": 275, "symmetry": "A1g", "kinetic_energy_and_motion": "Co 100%"}, {"frequency_cm-1": 296, "symmetry": "Eg", "kinetic_energy_and_motion": "Co 93%"}, {"frequency_cm-1": 301, "symmetry": "B2g", "kinetic_energy_and_motion": "Co 100%"}, {"frequency_cm-1": 527, "symmetry": "Eg", "kinetic_energy_and_motion": "B 93%; stretches Co–B"}], "optical_modes_by_where_symmetry_allows_them": {"Raman": "A1g + B1g + B2g + 2Eg", "infrared": "A2u + 2Eu", "neither Raman nor infrared": "2A2g + B1u"}}, "ground_state": {"method": "r²SCAN", "program": "dft", "energy_above_hull_meV_per_atom": 9, "magnetic_order": "ferromagnetic"}, "notes_on_the_results": {"notes": ["In r²SCAN the crystal has no gap, so any laser would be in resonance.", "A separate calculation of its harmonic spectrum, by frozen waves, found no imaginary mode at its own wavevectors."]}, "run_times": {"this_property": ["r²SCAN finite-difference Γ-point phonons with their ground state (6 atoms, 12×12×12 k-mesh, spin-polarised): 1.8 min on 16 vCPUs (AMD EPYC)."]}}